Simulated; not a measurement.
{"film": "amorphous In–Zn oxide (In:Zn = 1:3)", "defect": "an added H₂ molecule", "series": "H₂ molecules in amorphous In–Zn oxide (In:Zn = 1:3), from site to site", "method": "Plane-wave PAW DFT in our DFT code, at the one k-point (¼, ¼, ¼) and at the film's own fixed lattice. r²SCAN found the structures, with the middle of a smooth cutoff at 330 eV in the searches and then at 540 eV. HSE06, DD-PBE0 and HISS are single points at those structures, at 510 eV. DD-PBE0 has 1/ε∞ = 0.252 of exact exchange, by the film's calculated ε∞, and HISS is a double range-separated hybrid. An even number of electrons was relaxed without spin, and then tested for a lower magnetic state in r²SCAN, but in the hybrids only at saddles with a narrow gap. \"HSE06, relaxed\" is no single point, but has each structure converged again in HSE06. At each charge DFT relaxed starting structures about the site, and for a full shell that stayed there a learned potential proposed more. The lowest form at the site was taken, which needn't be the lowest in the cell. Where hops were searched, it then settled, step by step, into any lower minimum that it reaches with its electrons kept, either over less than 0.2 eV or, if that minimum is no hop away, by a way no higher than its lowest hop. Values are for the settled form unless they say otherwise. Only intact H₂ was searched, and a split pair may lie lower. Its turning is treated as a harmonic vibration, which is crude in a wide void. A formation energy has the Fermi level at the conduction edge, counts O from ½O₂ and H from ½H₂ at rest, and has Kumagai and Oba's correction for a charge's images. A level (q/q′) is the Fermi level at which those charges tie. Levels are counted from the same method's conduction edge in the perfect cell, with its atoms at rest, so a negative one is in the gap and a positive one in the band. That edge is at Γ, from a 2×2×2 mesh. Electrons that spread over more than a quarter of the atoms are the band's, and give no value. Atoms' shares and charges, lengths and harmonic wavenumbers are r²SCAN's. A free energy adds the ideal gas and three modes for each atom that comes or goes, and no other change in the film's vibrations or edges. To see whether the glass itself had relaxed, each full shell's form was undone, with any missing O put back in the best of up to 25 holes. A form one hop away wasn't, and may include such a gain. It's the end of one of the lowest few hops, and others may end lower. In, Ga and Zn count as bonded to O within 2.65, 2.35 and 2.5 Å, and to H within 2.45, 2.2 and 2.25. A bond to O is broken or made if it passes that by 0.15 Å on both sides. Coordinates are in Å from the O, the vacant site, the H or the middle of two H.", "film's_making": "The film is modelled by 7 cubic, periodic and stoichiometric cells of 153 atoms, with no surface and no hydrogen of their own. A learned potential cooled each from a melt, at 30 K/ps from 1,900 to 700 K, at no pressure. Most compositions were cooled more slowly, but those like this one then tend to crystallise. 3 more of this film's cells were dropped for beginning to crystallise. r²SCAN relaxed the cells to zero pressure, though a cube keeps a shear stress of about 1 GPa, and aged them: it put a vacancy (neutral, and +2) or a proton at each O, or a hydride beside each metal atom, relaxed, undid that and relaxed again, and kept any form that was over 0.04 eV lower with no O–O or metal–metal bond. A wider search can still find lower ones. A sputtered or ALD film isn't made so, and its structure may differ.", "known_errors": "At 34 sites r²SCAN's search was repeated with twice the effort and another seed. Of their 60 forms, 49 kept their energy within 0.05 eV. Seven came out lower, by up to 0.4 eV (about 30% of r²SCAN's gap), and four higher, by up to 0.75. Forms in five compositions were relaxed again in cells eight times as large, in r²SCAN at the lower cutoff and with no new search. Some bare vacancies then gave their electrons to the band, and fell by 0.4 to 1.5 eV (30% of r²SCAN's gap or more), so the small cell can hold forms that a film wouldn't. They were all three neutral ones whose filled level lay within 0.3 eV of the conduction edge, three of 13 from there to 0.7, and seven of nine at +1 within 0.6, but none of 13 deeper forms. With electrons kept at the defect, 39 levels moved by 0.05 eV (root mean square; 4% of that gap), and 81 formation energies by 0.06, but 20 others, in which more than five atoms move over 0.5 Å, by 0.18 (15%). At the same structures, 16 r²SCAN levels differed in VASP by 0.04 eV, and 40 formation energies by 0.07 (root mean squares; 3 and 5% of the gap). From each method's conduction edge, 29 levels lay on average 0.57 eV higher in r²SCAN than in the RPA with G₀W₀'s edge, and 0.40 higher in HSE06 (19 and 14% of G₀W₀'s gap). DD-PBE0's and HISS's differed from the RPA's by 2 and 5% of it (root mean squares), though their gaps are 17% wider.", "lab_check": "We found no measured energy of H₂ in such a film, so that is unchecked. In crystalline ZnO, r²SCAN's harmonic H–H stretch was 1.4% under the one that measured lines imply.", "cell": {"atoms": "In18 Zn54 O81", "side_Å": 12.42, "film's_density_g/cm³": 6.03}, "site": "cell 7, site 84, an O that was chosen beside its cell's widest void", "cell's_gap_eV": {"r²SCAN": 0.84, "HSE06": 1.93, "DD-PBE0": 2.64, "HISS": 2.81, "HSE06, relaxed": 1.99}, "charges": [{"charge": "0", "starting_structures": "33", "hydrogen_is": "H₂", "hydrogen": [{"nearest_O_Å": 2.569, "other_H_Å": 0.749, "Bader_charge_e": -0.04}, {"nearest_O_Å": 2.374, "other_H_Å": 0.749, "Bader_charge_e": 0.02}], "from_the_chosen_site_Å": 2.76, "film's_change": {"furthest_move": "Zn by 0.74 Å", "move_over_0.5_Å": "1 Zn and 2 O", "bonds_broken": "1 Zn–O", "bonds_made": "1 In–O and 1 Zn–O"}, "atoms_within_3.5_Å_xyz": "H -0.10 0.07 0.36; H 0.10 -0.07 -0.36; Zn -0.11 2.50 -0.63; O 2.11 -0.62 1.60; O 0.95 -0.71 -2.47; Zn 2.69 0.55 0.04; O -1.22 1.47 -2.00; O -1.39 2.22 0.90; Zn 0.47 -1.27 2.45; O -1.68 -1.91 -1.28; Zn 0.13 -2.34 -1.63; O 1.88 2.00 -1.01; Zn -2.74 1.15 0.20; Zn -2.19 -0.35 -2.19; O -0.41 -2.75 1.43; O -2.90 -0.60 1.15; Zn -2.10 -2.35 0.52; O -0.61 0.13 3.20; Zn -0.05 0.63 -3.42", "H's_wavenumbers_cm⁻¹": [4280, 500, 491, 384, 350, 256], "formation_energy_eV": {"r²SCAN": 0.11, "HSE06": 0.19, "DD-PBE0": 0.18, "HISS": 0.05, "HSE06, relaxed": 0.2}, "to_add_for_a_free_energy_eV": {"for its H, against 0.05 bar of H₂": {"100 °C": 0.58}}}], "note_on_the_runs": "A run of rough relaxations has up to four, with the time of all and the steps of the longest.", "run_times": ["rough r²SCAN relaxations of a search, in our DFT code, 10 runs (153 to 155 atoms): 50 to 427 s each on 8 vCPUs (AMD EPYC).", "relaxations with a learned potential, and not DFT (155 atoms): 6 s on one shared H100.", "rough r²SCAN relaxations of a search, in our DFT code (153 atoms): 58 s on 4 vCPUs (AMD EPYC).", "r²SCAN relaxation and single point, in our DFT code, 2 runs (153 to 155 atoms): 209 to 259 s each on 8 vCPUs (Intel Xeon).", "single points in HSE06, DD-PBE0, HISS, with the search for lower states, in our DFT code (155 atoms): 649 s on 16 vCPUs (AMD EPYC).", "HSE06 relaxation and single point, in our DFT code (155 atoms): 335 s on 16 vCPUs (AMD EPYC).", "r²SCAN force constants by finite differences, in our DFT code (155 atoms): 360 s on 8 vCPUs (Intel Xeon).", "the molecule H₂ in each method, in our DFT code (2 atoms): 55 s on one H200.", "rough r²SCAN relaxations of a search, in our DFT code (153 atoms): 7 s on one H200.", "r²SCAN relaxation and single point, in our DFT code (153 atoms): 12 s on one H200.", "single points in HSE06, DD-PBE0, HISS, with the search for lower states, in our DFT code (153 atoms): 45 s on one H200.", "HSE06 relaxation and single point, in our DFT code (153 atoms): 32 s on one H200.", "single points in r²SCAN, HSE06, DD-PBE0, HISS, with the search for lower states, in our DFT code (153 atoms): 113 s on one H200.", "single points in HSE06, with the search for lower states, in our DFT code (153 atoms): 38 s on one H200."]}